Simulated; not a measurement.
{"formula": "Ga4V2O9", "space_group": "P-3c1", "property": "orbital make-up of the electronic states", "method": {"name": "r²SCAN+U (U = 1 eV on V), with Löwdin's projections of the states", "program": "our DFT code", "known_error": "In our tests on eleven compounds of Cr to Ni, VASP's U, which acts on other orbitals than our DFT code's, gave the d states 1 to 9 points more of the valence edge, in one made the lowest empty state another band's, and moved the d states' centre up by up to 0.4 eV and the anion's p down by up to 0.6 in the five where those were compared, while another choice of orbitals often changes a share by 10 to 60% of itself."}, "notes": ["Our DFT code projects the states on free atoms' orbitals, made orthogonal by Löwdin's method, and our own script averages over energy, so counts and shares are approximate.", "A shell's centre is the mean energy of the middle 80% of its filled states, over all its element's atoms, and its marks are the means around their 10% and 90% points. Its count includes its share of the bonds, so a formally empty shell has one too.", "What a shell has below the lowest energy that is counted, as in the 2s bands of N, O and F, is left out, so its count can be short.", "Energies are from the valence-band top, and states are counted down to −12 eV, or −17 for Ga 4s. A shell may have gaps between its marks, so its centre is a mean and needn't be a level. Weight in a distant band can pull a mark far out, and the centre too.", "The U lowers the filled states of the shell that it acts on and raises the empty ones, so these figures depend on its size.", "The shares of the highest filled and the lowest empty state are means over any states that are degenerate with them. Those within 0.3 eV can differ, since a flatter band nearby can outweigh that state.", "The rest of the states lies in shells that aren't named, such as most elements' outer s, or in no orbital, as between the atoms. Most metals' empty p shells aren't projected on, so their neighbours' counts and shares take in part of that weight.", "The remaining notes are on the crystal's structure and ground state.", "In our tests on oxides, the gap in r²SCAN with a U missed measured ones by 0.5 eV on average, and was about as often too wide as too narrow.", "r²SCAN+U can choose the wrong magnetic order, or give one to a crystal that really has none."], "caution": "The crystal's structure or ground state is in some doubt; see the notes after the results.", "structure": {"cell": {"a": 5.019, "c": 13.554}, "sites": [["Ga", "4d", "1/3", "2/3", 0.0218], ["Ga", "4d", "1/3", "2/3", 0.3132], ["V", "4c", 0, 0, 0.146], ["O", "6f", 0.3072, 0, 0.25], ["O", "12g", 0.0292, 0.3674, 0.9174]], "relaxed_in": "r²SCAN+U (U = 1 eV on V)", "starting_structure": "a calculated one from the Alexandria database"}, "values": {"filled_shells": {"Ga 4s": {"electrons_per_atom": 0.5, "centre_eV": -7.53, "lower_mark_eV": -8.6, "upper_mark_eV": -4.3}, "Ga 4p": {"electrons_per_atom": 0.7, "centre_eV": -5.56, "lower_mark_eV": -7.3, "upper_mark_eV": -3.5}, "V 3d": {"electrons_per_atom": 3.1, "centre_eV": -2.31, "lower_mark_eV": -6.3, "upper_mark_eV": -0.2}, "O 2p": {"electrons_per_atom": 5.0, "centre_eV": -4.33, "lower_mark_eV": -7.2, "upper_mark_eV": -2.6}}, "shares_within_0.3_eV_of_the_valence_band_top_percent": {"V 3d": 74, "O 2p": 21, "Ga 4s": 2, "Ga 4p": 2, "the rest": 1}, "shares_within_0.3_eV_of_the_conduction_band_bottom_percent": {"V 3d": 82, "O 2p": 12, "Ga 4s": 3, "Ga 4p": 1, "the rest": 3}, "shares_of_the_highest_filled_state_percent": {"V 3d": 72, "O 2p": 24, "Ga 4p": 2, "the rest": 1}, "shares_of_the_lowest_empty_state_percent": {"V 3d": 81, "O 2p": 8, "Ga 4s": 6, "Ga 4p": 1, "the rest": 4}}, "ground_state": {"method": "r²SCAN+U", "program": "our DFT code", "energy_above_hull_meV_per_atom": 41, "magnetic_order": "antiferromagnetic"}, "notes_on_the_results": {"notes": ["The remaining notes are on the crystal's structure and ground state.", "The electrons with a U may settle in several states, and this is the lowest that a search found in this cell."]}, "run_times": {"this_property": ["Our DFT code, r²SCAN+U single point with density of states (60 atoms, 45 k-points, 308-point k-mesh for the density of states, spin-polarised): 5.8 min on 16 vCPUs (AMD EPYC)."]}}